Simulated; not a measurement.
{"formula": "C22H28MgN2O10", "space_group": "P-1", "property": "relaxed structure and formation energy", "method": {"name": "r²SCAN+rVV10", "program": "dft", "known_error": "On molecular and organic crystals with hydrogen in our tests, none with a Hubbard U, it put 14 formation energies 0.1 eV per atom below their measured enthalpies, and made volumes 5% too small, on average. Its competing phases and elements may have used any of our builds. Put on one zero, their energies agreed within 0.13 meV per atom in nine of ten, but about one magnetic run in fifty ended in another state."}, "notes": ["The hull is built from a list of measured and predicted phases of these elements, in the same method. Most of those were relaxed by a learned potential and then loosely by DFT, which in a few left the potential's cell as it was.", "The formation energy leaves out zero-point energy, which matters with so much hydrogen.", "The cohesive energy is relative to free atoms, and not to free molecules.", "An organic compound can lie far above the hull and still keep, since its bonds change only over high barriers.", "The groups are judged by their atoms' distances, and leave out bonds to metals.", "A label such as H1 counts that element's sites, in the structure's order.", "The formation energy is relative to N₂ molecules, H₂ molecules, hcp Mg, graphite and O₂ molecules.", "Our list of phases has no other structure of this formula, so none was compared.", "In a crystal of molecules, the gap in r²SCAN+rVV10 was typically 35 to 45% narrower than by G₀W₀ in our tests."], "structure": {"cell": {"a": 6.915, "b": 8.9, "c": 10.64, "alpha": 75.62, "beta": 73.63, "gamma": 69.21}, "sites": [["N", "2i", 0.1022, 0.2271, 0.9286], ["H", "2i", -0.021, 0.0788, 0.6165], ["H", "2i", 0.1305, 0.2611, 0.4309], ["H", "2i", 0.1237, 0.731, 0.6967], ["H", "2i", 0.1701, 0.7302, 0.2148], ["H", "2i", 0.1911, 0.9435, 0.7609], ["H", "2i", 0.198, 0.9834, 0.5388], ["H", "2i", 0.2774, 0.4898, 0.3852], ["H", "2i", 0.3352, 0.5841, 0.8673], ["H", "2i", 0.3676, 0.8963, 0.8421], ["H", "2i", 0.3413, 0.9549, 0.3171], ["H", "2i", 0.39, 0.2487, 0.5905], ["H", "2i", 0.4412, 0.3329, 0.0362], ["H", "2i", 0.4128, 0.6563, 0.5013], ["H", "2i", 0.485, 0.6749, 0.3253], ["Mg", "1a", 0, 0, 0], ["C", "2i", 0.0431, 0.361, 0.8362], ["C", "2i", 0.0615, 0.6299, 0.7137], ["C", "2i", 0.0812, 0.3651, 0.3557], ["C", "2i", 0.1057, 0.6299, 0.2354], ["C", "2i", 0.1271, 0.4936, 0.8107], ["C", "2i", 0.165, 0.4957, 0.3294], ["C", "2i", 0.2401, 0.2217, 0.9957], ["C", "2i", 0.2735, 0.4827, 0.8843], ["C", "2i", 0.2909, 0.0731, 0.1007], ["C", "2i", 0.3308, 0.3465, 0.9765], ["C", "2i", 0.4608, 0.7341, 0.4094], ["O", "2i", 0.1303, 0.0407, 0.6154], ["O", "2i", 0.2167, 0.9606, 0.1072], ["O", "2i", 0.226, 0.89, 0.8489], ["O", "2i", 0.2961, 0.8857, 0.4021], ["O", "2i", 0.4004, 0.0708, 0.1779]], "relaxed_in": "r²SCAN+rVV10", "before_relaxation": {"source": "a measured one from the Crystallography Open Database", "space_group": "P-1", "cell": {"a": 7.129, "b": 9.038, "c": 10.846, "alpha": 75.68, "beta": 74.14, "gamma": 70.16}, "sites": [["N", "2i", 0.0957, 0.2269, 0.9335], ["H", "2i", 0.0156, 0.0148, 0.6157], ["H", "2i", 0.1127, 0.2865, 0.4069], ["H", "2i", 0.123, 0.7001, 0.7077], ["H", "2i", 0.1674, 0.7146, 0.203], ["H", "2i", 0.1846, 0.9454, 0.7702], ["H", "2i", 0.2206, 0.9892, 0.5575], ["H", "2i", 0.2643, 0.4938, 0.3568], ["H", "2i", 0.3385, 0.5512, 0.868], ["H", "2i", 0.3505, 0.9231, 0.8482], ["H", "2i", 0.3589, 0.9636, 0.332], ["H", "2i", 0.4085, 0.2193, 0.5949], ["H", "2i", 0.4266, 0.3279, 0.0215], ["H", "2i", 0.44, 0.701, 0.5117], ["H", "2i", 0.4838, 0.6788, 0.3667], ["Mg", "1a", 0, 0, 0], ["C", "2i", 0.04, 0.3602, 0.8444], ["C", "2i", 0.067, 0.6163, 0.7241], ["C", "2i", 0.0755, 0.3741, 0.343], ["C", "2i", 0.1087, 0.632, 0.2214], ["C", "2i", 0.1292, 0.482, 0.8172], ["C", "2i", 0.1653, 0.5005, 0.3132], ["C", "2i", 0.2375, 0.2212, 0.998], ["C", "2i", 0.2774, 0.4703, 0.8849], ["C", "2i", 0.284, 0.0708, 0.0976], ["C", "2i", 0.3292, 0.3384, 0.9753], ["C", "2i", 0.4682, 0.7515, 0.4226], ["O", "2i", 0.1256, 0.0316, 0.6164], ["O", "2i", 0.2001, 0.9666, 0.1086], ["O", "2i", 0.227, 0.9002, 0.8516], ["O", "2i", 0.3078, 0.8873, 0.3997], ["O", "2i", 0.4058, 0.0623, 0.1686]]}}, "values": {"formation_energy_eV_per_atom": -0.486, "energy_above_hull_meV_per_atom": 141, "cohesive_energy_eV_per_atom": 4.85, "band_gap_eV": 2.9, "gap_is_direct": false, "least_direct_gap_eV": 2.97, "density_g_per_cm3": 1.45, "volume_Å3_per_atom": 9.2, "magnetic_order": "none", "covalent_groups_of_non_metals_per_formula_unit": {"C10H6NO2": 2, "H2O": 4, "CH4O": 2}, "dimensions_of_bonding": 0, "is_polar": false, "nearest_neighbours_Å": {"H–O": 0.98, "H–C": 1.08, "C–O": 1.26, "N–C": 1.33, "C–C": 1.37, "Mg–O": 2.02}, "neighbours": {"N": "2 C at 1.33 and 1.36 Å (119° apart) and 1 Mg at 2.26 Å", "H1": "1 O at 0.98 Å, facing 1 O at 1.87 Å (O–H···O 167°)", "H2, H3, H4, H7, H8, H11, H12, H13 and H14": "1 C at 1.08 to 1.10 Å", "H5, H6, H9 and H10": "1 O at 0.98 to 1.00 Å, facing 1 O at 1.62 to 1.73 Å (O–H···O 173 to 178°)", "Mg": "4 O (2 at 2.02 and 2 at 2.07 Å) and 2 N at 2.26 Å [MgO₄N₂ octahedron, angles 77 to 103°]", "C1 and C7": "1 N at 1.33 to 1.36 Å and 2 C at 1.41 to 1.51 Å", "C2, C3, C4, C6, C8 and C10": "1 H at 1.08 to 1.09 Å and 2 C at 1.37 to 1.41 Å (C–C–C 119 to 121°)", "C5": "3 C (2 at 1.41 and 1 at 1.43 Å)", "C9": "2 O at 1.26 Å (124° apart) and 1 C at 1.51 Å", "C11": "3 H (2 at 1.09 and 1 at 1.10 Å) and 1 O at 1.42 Å", "O1": "2 H at 0.98 Å (105° apart)", "O2": "1 C at 1.26 Å and 1 Mg at 2.02 Å", "O3": "2 H at 0.98 and 0.99 Å (105° apart) and 1 Mg at 2.07 Å", "O4": "1 H at 1.00 Å and 1 C at 1.42 Å", "O5": "1 C at 1.26 Å"}, "lowest_mixture_of_other_formulas": [{"formula": "C", "share_of_atoms": 0.333}, {"formula": "H2O", "space_group": "R-3", "share_of_atoms": 0.286, "formation_energy_eV_per_atom": -1.067, "structure_is_from": "the Materials Project"}, {"formula": "NH3·H2O", "space_group": "Pbca", "share_of_atoms": 0.222, "formation_energy_eV_per_atom": -0.675}, {"formula": "CH4", "space_group": "I-43m", "share_of_atoms": 0.079, "formation_energy_eV_per_atom": -0.258, "structure_is_from": "the Materials Project"}, {"formula": "Mg(OH)2", "space_group": "P-3m1", "share_of_atoms": 0.079, "formation_energy_eV_per_atom": -1.908, "structure_is_from": "the Materials Project"}], "energy_above_that_mixture_meV_per_atom": 141}, "measured": ["Measured at 291 K: a = 7.129 Å, b = 9.038 Å, c = 10.846 Å, α = 75.68°, β = 74.14° and γ = 70.16° (Acta Crystallographica E, 2007; COD 2214218). The relaxed volume is 7.0% smaller. In the measured cell, the relaxed fractional coordinates put every atom but H within 0.27 Å of its measured place, and every H within 0.55 Å. A measured place of H is often rough, above all where it was found with X-rays, which hardly see H and put it too near the atom that it is bonded to."], "notes_on_the_results": {"notes": ["DFT reaches this structure both by itself and after a learned potential has taken the relaxation's first steps. No distortion of lower symmetry was looked for, except any that an order of spins or orbitals brings, so the crystal may be unstable against one.", "Its volume ends 7% smaller than in the measured structure from which it began. The calculation leaves out thermal and zero-point expansion.", "The strongest bonds, judged by their lengths, form separate MgC₂₀O₆N₂H₁₆, CH₄O and H₂O groups, and the shortest contact between those is H–O at 1.62 Å. Between atoms other than H it is O–O at 2.62 Å.", "No moments survive from a start with parallel spins.", "The band gap is indirect, from the zone-boundary point k = (0, 0, 0.5) to the zone-boundary point k = (0, 0.5, 0). The least direct gap lies at a point near k = (0, 0.07, 0.29). Here k is in the reciprocal axes of the conventional cell."]}, "run_times": {"relaxation_and_ground_state": ["The learned potential PET-MAD, first guess at the structure, which DFT may not use (63 atoms): 71 s on 4 vCPUs (AMD EPYC).", "r²SCAN+rVV10 single point, 2 runs (63 atoms, 18 k-points, spin-polarised): 13 to 15 s each on 16 vCPUs (AMD EPYC).", "r²SCAN+rVV10 relaxation, 4 runs (63 atoms): from 24 s to 48 s (both of those: 12 k-points, 10 steps) on 16 vCPUs (AMD EPYC), summing to 2.1 min.", "r²SCAN+rVV10 single point with band energies, 2 runs (63 atoms, 18 k-points): 19 s (bands at 95 k-points) and 28 s (bands at 91 k-points) on 16 vCPUs (AMD EPYC).", "Together these used 59 vCPU-minutes."]}}